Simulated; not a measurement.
{"formula": "Sc6In2O", "space_group": "Fm-3m", "property": "dilute substitutional solute", "of": {"solute": "Sb"}, "method": {"name": "r²SCAN supercell, relaxed in a fixed cell and corrected for its strain", "program": "dft", "known_error": "In pure non-magnetic metals, plain r²SCAN missed 22 measured heats of solution by 0.13 eV on average and up to 0.5, 32 changes of volume by 0.6 Å³ and up to 3.8, with transition metals' the worst, and 18 bindings with a vacancy by 0.07 eV and up to 0.2, and all three heats at saturation were 0.3 to 0.7 eV too high; no compound was checked; no magnet was checked in this functional."}, "notes": ["One atom of Sb took the place of one of In or Sc or O in a ferromagnetic supercell of 54 atoms that repeats every 11.0 Å, and the atoms were relaxed in the fixed cell. Each of three unlike sites was calculated.", "The remaining notes are on the crystal's structure and ground state.", "r²SCAN can give a metal moments that are too large, or that the real one lacks, and can choose the wrong order."], "values": {"replaces": "In", "heat_of_solution_from_its_element_eV": -2.13, "chemical_potential_of_the_replaced_atom_for_that_heat_from_its_element_eV": -1.53, "heat_of_solution_at_saturation_eV": 0.57, "change_of_volume_Å3_per_solute_atom": -1.4}, "structure": {"cell": {"a": 8.981}, "sites": [["Sc", "24e", 0.2504, 0, 0], ["In", "8c", 0.25, 0.25, 0.25], ["O", "4a", 0, 0, 0]], "relaxed_in": "r²SCAN", "starting_structure": "a calculated one from the Alexandria database"}, "ground_state": {"method": "r²SCAN", "program": "dft", "energy_above_hull_meV_per_atom": 24, "magnetic_order": "ferromagnetic"}, "notes_on_the_results": {"notes": ["Its heat of solution on In is −2.13 eV, counted from rhombohedral Sb (space group R-3m), so dissolving it gives off heat. By these energies the host lies above a mixture of other phases, and so can't grow in equilibrium. The conditions that those would set stand in for its growth, and of them the one that favours the solute most is taken, with a chemical potential, counted from the element at 0 K, of −1.53 eV for In, in equilibrium with elemental Sc and solid Sc₃In from the Materials Project. The heat would be 0.12 eV on Sc and 1.16 eV on O, in the growth that favours each. So those differences needn't be site preferences. The Sb prefers the site of In to that of Sc by 2.35 eV where the host is grown poorest in In, and the site of In to that of Sc by 1.96 eV where it is poorest in Sc or O. At saturation the heat on In is 0.57 eV, with chemical potentials, counted from the elements at 0 K, of −2.70 eV for Sb and −1.53 eV for In, in equilibrium with elemental Sc, solid Sc₃In from the Materials Project and solid Sc₂Sb from the Materials Project. The higher the heat at saturation, the less dissolves. The host lies 24 meV per atom above its competing phases of other formulas, and is taken as level with them for the chemical potentials, which is a convention: setting them by the host and some of those phases could move a heat by many times that much.", "With the Sb on In, relaxing moves the nearest atoms: 12 Sc by under 0.01 Å. The Sb stays on the site, and as nearest neighbours has 12 Sc at 3.18 Å. By the cell's stress and the host's bulk modulus, each atom of Sb would shrink the crystal by 1.4 Å³, or 7% of a mean atom's volume. The Sb has next to no moment. It changes the crystal's net moment by +1.66 μB.", "On Sc the Sb would change the volume by +7.3 Å³, and has 8 Sc at 2.97 to 3.24 Å, 1 O at 3.00 Å and 4 In at 3.28 to 3.34 Å. On O it would change the volume by +43.4 Å³, and has 6 Sc at 2.62 Å.", "No site between the atoms was calculated. Each cell was relaxed again after the Sb had been pushed 0.3 Å off its place, so that no symmetry could hold it. That gained no more than 0.02 eV. A lower form may still have been missed. Zero-point motion and the entropy of vibrations are left out."]}, "run_times": {"this_property": ["Choice of a supercell: 2 s on 16 vCPUs (AMD EPYC).", "r²SCAN single point, 3 runs (9 atoms, 810 k-points, spin-polarised): 1.8 to 1.9 min each on 4 vCPUs (Intel Xeon), summing to 5.6 min.", "r²SCAN single point, 3 runs (54 atoms, 135 k-points, spin-polarised): 6.3 to 8.4 min each on 16 vCPUs, summing to 22 min.", "r²SCAN relaxation in a fixed cell, 9 runs (54 atoms, 20 k-points, spin-polarised): from 55 s (6 steps) to 5.2 min (5 steps) on 16 vCPUs, summing to 22 min.", "Together these used 12 vCPU-hours.", "Its runs, timed or not, include those on the perfect crystal, but not any shared ones behind its elements' energies and its competing phases."]}}